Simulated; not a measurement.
{"formula": "VMoO2", "space_group": "Pc", "property": "phonon spectrum", "method": {"name": "harmonic phonons by finite displacements in r²SCAN+U", "program": "Our DFT code for the forces and phonopy 4.13 for the interpolation, with our own scripts for the force constants and sums", "known_error": "In our tests of r²SCAN on magnetic insulators, mostly with a U, the highest optical frequency at Γ, without any longitudinal shift, was typically 1% from the measured one and at worst 35% (17 crystals), and the entropy, which lacks the spins' part, up to 22% too low (4)."}, "notes": ["The force constants are from frozen waves at 10 distinct wavevectors, on a superlattice that is at least 10 Å across.", "The sums over the modes are given whether or not the crystal survives to each temperature, and leave out anharmonicity, thermal expansion and the spins' part.", "An instability between the calculated wavevectors could be missed, as could a weak one to a uniform strain.", "The Debye temperature is that of a Debye spectrum with the same mean frequency, and can lie far from the usual one, which rests on the sound waves.", "The dispersion's lines are in the reciprocal axes of the conventional cell, and run from Γ up to the wave that doubles the primitive cell. A point with * is interpolated, which is least sure for the lowest branches, and can make a real mode imaginary. Without the LO–TO splitting, its longitudinal modes may be too low at ζ = 0, and any interpolated point is less sure.", "Wavevectors q are in the reciprocal axes of the conventional cell.", "The remaining notes are on the crystal's structure and ground state.", "In r²SCAN+U, our DFT code puts Mo₂O₃, of which our lists have no measured sample, 0.2 eV per Mo below a mixture of Mo and MoO₂, with the metal at its fitted energy. VASP, whose U acts on other orbitals, puts it 0.1 eV above. So the energy of a reaction in which trivalent Mo changes its valence is unsure by a few tenths of an eV per Mo, which can bear on the energy above the hull.", "The gap in r²SCAN+U may be too narrow, but a U on Mo or W can also open a gap in a crystal that is really a metal.", "r²SCAN+U can choose the wrong magnetic order, or give one to a crystal that really has none.", "With a U, an order of the d orbitals can distort a crystal far more than it really does."], "caution": "Some of these results are doubtful; see the notes after them.", "values": {"has_imaginary_modes": false, "highest_frequency_cm-1": 666, "optical_frequencies_at_gamma_cm-1": [122, 124, 129, 136, 172, 196, 204, 294, 371, 388, 399, 417, 429, 432, 449, 468, 501, 524, 546, 570, 651], "frequencies_at_zone_boundary_cm-1": {"q = (1/2, 0, 0)": [67, 67, 85, 86, 130, 170, 176, 180, 182, 201, 239, 355, 383, 411, 423, 431, 433, 445, 454, 473, 539, 609, 647, 655], "q = (0, 0, 1/2)": [95, 95, 100, 100, 141, 141, 169, 169, 229, 229, 275, 275, 407, 407, 422, 422, 454, 454, 513, 513, 538, 538, 616, 616], "q = (1/2, 0, 1/2)": [106, 106, 126, 126, 145, 145, 156, 156, 228, 228, 262, 262, 407, 407, 431, 431, 445, 445, 479, 479, 578, 578, 613, 613], "q = (1/2, 1/2, 1/2)": [113, 113, 130, 130, 158, 158, 190, 190, 226, 226, 362, 362, 391, 391, 409, 409, 445, 445, 486, 486, 534, 534, 592, 592], "q = (0, 1/2, 1/2)": [116, 116, 160, 160, 170, 170, 178, 178, 215, 215, 348, 348, 398, 398, 405, 405, 435, 435, 465, 465, 565, 565, 596, 596], "q = (0, 1/2, 0)": [124, 134, 135, 135, 144, 145, 215, 221, 251, 267, 317, 331, 366, 378, 416, 424, 435, 435, 502, 506, 525, 541, 592, 596], "q = (1/2, 1/2, 0)": [129, 133, 140, 142, 150, 157, 199, 205, 245, 264, 329, 341, 369, 379, 419, 424, 440, 448, 476, 489, 555, 561, 579, 581]}, "dispersion_cm-1": {"(ζ, 0, 0)": {"ζ = 0": [0, 0, 0, 122, 124, 129, 136, 172, 196, 204, 294, 371, 388, 399, 417, 429, 432, 449, 468, 501, 524, 546, 570, 651], "ζ = 1/8*": [18, 18, 60, 119, 121, 129, 139, 173, 195, 204, 289, 368, 386, 402, 419, 428, 432, 448, 466, 497, 539, 541, 579, 656], "ζ = 1/4*": [37, 37, 109, 110, 117, 130, 149, 175, 192, 202, 274, 362, 385, 406, 423, 425, 433, 447, 462, 487, 538, 577, 594, 664], "ζ = 3/8*": [55, 55, 96, 96, 130, 160, 161, 176, 186, 201, 253, 357, 383, 410, 423, 428, 433, 446, 457, 477, 539, 605, 619, 665], "ζ = 1/2": [67, 67, 85, 86, 130, 170, 176, 180, 182, 201, 239, 355, 383, 411, 423, 431, 433, 445, 454, 473, 539, 609, 647, 655]}, "(0, ζ, 0)": {"ζ = 0": [0, 0, 0, 122, 124, 129, 136, 172, 196, 204, 294, 371, 388, 399, 417, 429, 432, 449, 468, 501, 524, 546, 570, 651], "ζ = 1/8*": [23, 48, 70, 132, 135, 138, 149, 169, 192, 230, 287, 360, 390, 398, 415, 429, 431, 462, 475, 509, 518, 543, 568, 642], "ζ = 1/4*": [62, 91, 106, 143, 151, 158, 163, 185, 211, 270, 280, 340, 377, 395, 414, 417, 439, 456, 509, 510, 517, 543, 569, 626], "ζ = 3/8*": [102, 122, 123, 142, 147, 157, 193, 206, 248, 277, 307, 321, 363, 388, 406, 425, 437, 447, 504, 511, 521, 546, 581, 609], "ζ = 1/2": [124, 134, 135, 135, 144, 145, 215, 221, 251, 267, 317, 331, 366, 378, 416, 424, 435, 435, 502, 506, 525, 541, 592, 596]}, "(0, 0, ζ)": {"ζ = 0": [0, 0, 0, 122, 124, 129, 136, 172, 196, 204, 294, 371, 388, 399, 417, 429, 432, 449, 468, 501, 524, 546, 570, 651], "ζ = 1/8*": [28, 29, 54, 124, 127, 135, 135, 172, 199, 203, 291, 360, 399, 402, 419, 419, 432, 449, 468, 515, 524, 541, 577, 648], "ζ = 1/4*": [55, 56, 93, 123, 123, 139, 166, 168, 197, 210, 281, 334, 404, 410, 413, 431, 441, 450, 471, 525, 526, 540, 591, 640], "ζ = 3/8*": [78, 79, 107, 113, 125, 150, 159, 184, 207, 223, 271, 302, 407, 407, 416, 427, 451, 455, 493, 521, 528, 545, 604, 629], "ζ = 1/2": [95, 95, 100, 100, 141, 141, 169, 169, 229, 229, 275, 275, 407, 407, 422, 422, 454, 454, 513, 513, 538, 538, 616, 616]}}, "density_of_states": {"bin_width_cm-1": 40, "percent_of_modes": [0, 1, 8, 15, 8, 7, 4, 2, 4, 6, 14, 7, 6, 5, 7, 4, 1]}, "mean_frequency_cm-1": 333, "mean_frequency_by_element_cm-1": {"V": 276, "Mo": 149, "O": 454}, "debye_temperature_of_the_mean_frequency_K": 639, "widest_gap_cm-1": 0, "zero_point_energy_meV_per_atom": 62.0, "vibrational_free_energy_meV_per_atom": {"50 K": 62, "100 K": 60, "200 K": 51, "298 K": 34, "600 K": -55, "1000 K": -229}, "vibrational_entropy_J_per_K_mol_atoms": {"50 K": 1.1, "100 K": 4.8, "200 K": 13.0, "298 K": 20.1, "600 K": 35.4, "1000 K": 47.6}, "isochoric_heat_capacity_J_per_K_mol_atoms": {"50 K": 2.9, "100 K": 8.1, "200 K": 15.7, "298 K": 19.7, "600 K": 23.4, "1000 K": 24.4}, "isochoric_specific_heat_at_298_K_J_per_g_K": 0.44, "mean_on_site_force_constant_N_per_m": {"V": 271, "Mo": 150, "O": 207}, "rms_displacement_along_one_axis_at_298_K_Å": {"V": 0.065, "Mo": 0.073, "O": 0.072}, "rms_displacement_along_one_axis_at_0_K_Å": {"V": 0.039, "Mo": 0.037, "O": 0.052}, "rms_displacement_by_axis_at_298_K_Å": {"V": {"a": 0.07, "b": 0.063, "c": 0.061}, "Mo": {"a": 0.068, "b": 0.079, "c": 0.072}, "O": {"a": 0.069, "b": 0.074, "c": 0.074}}}, "structure": {"cell": {"a": 6.547, "b": 3.053, "c": 5.258, "beta": 106.36}, "sites": [["V", "2a", 0, 0.2474, 0], ["Mo", "2a", 0.4992, 0.2992, 0.5022], ["O", "2a", 0.162, 0.2367, 0.3845], ["O", "2a", 0.837, 0.2738, 0.6134]], "relaxed_in": "r²SCAN+U (U = 1 eV on V and 2.7 eV on Mo)", "starting_structure": "a calculated one from the Alexandria database"}, "ground_state": {"method": "r²SCAN+U", "program": "our DFT code", "energy_above_hull_meV_per_atom": 243, "magnetic_order": "antiferromagnetic"}, "notes_on_the_results": {"notes": ["With so small a gap the electrons are smeared by 0.15 eV, as a metal's are, which can put some of them across it.", "The band gap in r²SCAN+U is too small for Born charges, so the LO–TO splitting is left out near Γ, and the top of each band of modes may be too low. So may the highest frequency, and any gap between the bands may be too wide or not be real.", "The zone's boundary is listed only where a wave doubles the cell. The softest mode there has 65% of its kinetic energy on V and 35% on O, and moves the atoms mostly along b.", "The spectrum has no gap wider than 6 cm⁻¹.", "The forces are those of its calculated antiferromagnetic order at 0 K.", "Its d or f orbitals are ordered, and how its modes split depends on which of their states the search found.", "The remaining notes are on the crystal's structure and ground state.", "The crystal's relaxation began in space group R-3m with 4 atoms in the primitive cell, and didn't keep that symmetry.", "The lowest calculated mixture of competing phases rests on the fitted energy of Mo, with which that metal's compounds are usually off by 0.1 eV for each of its atoms, and seldom by over 0.3. Alloys and other metal-rich compounds of Mo are left out in r²SCAN+U, and one of them might lower the mixture.", "A U works against bonds between atoms of Mo or W, and favours moments in their place: in our tests with r²SCAN, it removed the pairs of MoO₂'s measured structure, and took the real La₂Mo₂O₇ from 9 to 67 meV per atom above the hull. Here such atoms have moments and lie near enough to bond, so those moments, the structure and any gap may be false, and the crystal may seem more stable than it is."]}, "run_times": {"this_property": ["Our DFT code, r²SCAN+U single point, 159 runs (spin-polarised): from 61 s (16 atoms, 480 k-points) to 12 min (32 atoms, 240 k-points) on 16 vCPUs (AMD EPYC), summing to 11 h.", "phonopy, phonon spectrum and thermal properties from given force constants (8 atoms): 2 s on 4 vCPUs (Intel Xeon).", "phonopy, phonon density of states from given force constants (8 atoms): 1 s on 4 vCPUs (Intel Xeon).", "phonopy, phonon dispersion from given force constants (8 atoms): 2 s on 4 vCPUs (Intel Xeon).", "Together these used 177 vCPU-hours."]}}